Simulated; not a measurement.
{"what": "The least recoil energy that knocks F off a surface, as in sputtering and in the ion step of plasma atomic layer etching", "surface": "Si(100)-(2×1), with one F on each dimer atom", "kick": "It's given to the F atom, along the outward normal.", "series": "Other records change the material, its ending, the modifier, its coverage, the kicked atoms or the angle.", "method": "Born–Oppenheimer molecular dynamics in plane-wave PAW DFT, with r²SCAN in VASP, a cutoff of 400 eV and no dipole correction. It has a shifted 2×2 mesh, Gaussian smearing of 0.08 eV, whose free energy it follows, and the PAW files F, H and Si.", "search": "The kicked atoms are given one common velocity, and the rest start still, at 0 K. Velocity Verlet moves them on VASP's forces, with no thermostat and a time step that keeps each move under about 0.1 Å. As bonds stretch, the electrons are solved again from spin-polarised starts, and a lower state is taken. A trial near the threshold then goes back to about where that state became the lower. The energy that it still gains is added to the outward motion of the kicked atoms and their ligands. A trial ends once the leading atom has turned back, or has come clear, with whatever it carries, by 2.5 Å more than the covalent radii's sum and at least 4 Å, or by 0.8 Å less once it's over the whole slab and pulled by under 0.2 eV/Å. One that does neither in 1.6 ps or 700 steps, or that nears the slab's next image, counts as not leaving. One that is clear counts as leaving if it has energy to spare. That is its kinetic energy along the normal, less the binding that remains and the numerical drift of the total energy, of which a hot molecule, or one with atoms that weren't kicked, is charged only its rise's share. The binding comes from the slab and the fragment calculated apart, each neutral and as it stands. Kicks are tried until one that takes it off and one that doesn't lie within 6%. That assumes that a stronger kick never does less, which can fail where the atom runs into others or can take them with it. Where that seemed likely, a weaker kick was tried too.", "limits": "This is one site and one direction, and counts only the first flight. What leaves is taken to be neutral, and the electrons stay in their lowest state that was found. Their total spin is free to change, which a real flight may be too quick for, and would then cost more. There are no vibrations, which would spread the threshold, and no spin–orbit coupling, which would lower it for a heavy open-shell atom. It isn't the ion energy at which sputtering begins, since an ion passes on only part of its energy, and that has to be turned outwards.", "check_against_measurements": "Three thresholds in r²SCAN were checked against electron-beam damage. A threshold's largest part is the energy to free an atom, which was checked by 24 elements' cohesive energies, without zero-point or spin–orbit terms. In r²SCAN those are a mean of 0.36 eV (6%) off, and the differences between elements 0.51 eV (25%), of which 94% have the right sign. The three thresholds meet the marks that were set beforehand, but those differences miss theirs, of 20%, so a comparison between elemental solids is rough. Its bonds to other elements weren't checked.", "slab": "F₈H₁₆Si₅₆, over 118 Å². The slab was cut from the bulk crystal, with 7 atomic layers and an H-capped back. The lowest 2 layers and their H are held. Its lattice is r²SCAN+rVV10's, from our DFT code. Its free atoms were relaxed in r²SCAN in VASP, to a largest force of 0.04 eV/Å.", "threshold_in_r²SCAN": {"eV": 6.78, "between_eV": [6.554, 6.914], "found": "where the spare energy vanishes, by interpolation", "the_F_leaves_just_above_it_as": "F", "ratio_to_the_frozen_removal_energy": 1.19}, "the_kicked_atoms": {"about": "In r²SCAN, before the kick. Bonds are judged by distance, up to 1.25 times the covalent radii's sum, but none is counted between a compound's cations, and only one for an H on a non-metal. Bader's charges scatter by about 0.1 e between like atoms, and divide a bond between the host's own atoms unreliably.", "kicked_mass_Da": 19.0, "depth_of_the_F_under_the_highest_atom_Å": 0.0, "bonds_to_the_rest_Å": {"F–Si": [1.61]}, "Bader_charges_e": {"the_kicked_F": -0.85, "mean_of_the_atoms_that_hold_it": {"Si": 0.82}}, "the_slab's_gap_on_these_k_points_eV": 1.44}, "frozen_removal_energy": {"about": "The energy to take the kicked atoms far away with every atom frozen, theirs and the slab's, as single points on the r²SCAN structure. The slab and the free atoms are each neutral, and each the lowest that a few starting spins led to. The other methods start from r²SCAN's electronic states, and only rVV10 has long-range dispersion. Nothing relaxes, so it's more than a desorption energy.", "eV": {"r²SCAN": 5.72, "r²SCAN+rVV10": 5.76, "PBEsol": 6.09, "RPBE": 5.5, "HSE06": 5.61}, "the_methods": "agree that it costs energy", "spread_eV": 0.59, "spread_%_of_r²SCAN's": 10.3, "moments_in_r²SCAN_μB": {"free F": 1, "the slab that is left": 1.0}}, "trials_in_r²SCAN": [{"kick_eV": 6.554, "outcome": "F comes clear, but would fall back", "after_fs": 98, "steps_calculated": 47, "highest_rise_Å": 2.97, "kinetic_energy_along_the_normal_eV": 0.11, "binding_that_remains_eV": 0.39, "spare_eV": -0.33, "gained_by_changes_of_spin_state_eV": 0.03, "drift_of_the_total_energy_%_of_the_kick": 0.8}, {"kick_eV": 6.914, "outcome": "F leaves", "after_fs": 72, "steps_calculated": 39, "highest_rise_Å": 3.03, "kinetic_energy_along_the_normal_eV": 0.63, "binding_that_remains_eV": 0.38, "spare_eV": 0.19, "gained_by_changes_of_spin_state_eV": 0.02, "drift_of_the_total_energy_%_of_the_kick": 1.0}, {"kick_eV": 8.305, "outcome": "F leaves", "after_fs": 49, "steps_calculated": 34, "highest_rise_Å": 3.01, "kinetic_energy_along_the_normal_eV": 2.29, "binding_that_remains_eV": 0.35, "spare_eV": 1.87, "gained_by_changes_of_spin_state_eV": 0.13, "drift_of_the_total_energy_%_of_the_kick": 0.8}], "the_slowest_flight_that_left": {"about": "In r²SCAN, after the kick of 6.914 eV. The rise, the kinetic energy and the pull are along the normal, for the centre of mass of the kicked atoms with any ligands that hung on them, less any that have broken away. Their moment is that within the PAW spheres, which hold only part of it.", "columns": ["fs", "rise_Å", "kinetic_energy_eV", "the_cell's_potential_energy_eV", "pull_back_eV_per_Å", "moment_μB"], "rows": [[6.73, 0.53, 5.22, 1.66, 4.15, 0.0], [14.89, 1.06, 3.24, 3.4, 3.22, 0.0], [25.39, 1.58, 1.85, 4.63, 1.98, 0.36], [36.52, 2.01, 1.19, 5.37, 1.15, 0.52], [52.98, 2.52, 0.78, 5.86, 0.49, 0.58], [72.05, 3.03, 0.63, 5.93, 0.2, 0.61]], "hardest_pull_eV_per_Å": 4.15, "at_a_rise_of_Å": 0.53, "as_F_comes_clear": {"angle_from_the_normal_deg": 20, "kinetic_energy_of_its_sideways_motion_eV": 0.08, "kinetic_energy_of_the_slab_eV": 0.34, "largest_move_of_an_atom_of_the_slab_Å": 0.49}}, "least_energy_of_a_particle_that_could_give_the_kick": {"about": "By the kinematics of one elastic head-on collision, from the r²SCAN threshold. They hold only for one direct hit from behind the atom, as by an electron that has crossed a thin foil, and aren't thresholds for a plasma's ions.", "an_ion_eV": {"He": 11.8, "Ne": 6.79, "Ar": 7.76, "Kr": 11.3, "Xe": 15.4}, "an_electron_keV": 55.7}, "tests_of_the_method": {"The frozen removal energy in r²SCAN on a Γ-centred 3×3 mesh": {"eV": 5.72, "difference_eV": 0.0, "difference_%": 0.0}}, "structure": {"about": "In Å, with atoms counted from 0.", "cell": [[10.872, 0.0, 0.0], [0.0, 10.872, 0.0], [0.0, 0.0, 24.4]], "symbols": ["Si", "Si", "Si", "Si", "Si", "Si", "Si", "Si", "Si", "Si", "Si", "Si", "Si", "Si", "Si", "Si", "Si", "Si", "Si", "Si", "Si", "Si", "Si", "Si", "Si", "Si", "Si", "Si", "Si", "Si", "Si", "Si", "Si", "Si", "Si", "Si", "Si", "Si", "Si", "Si", "Si", "Si", "Si", "Si", "Si", "Si", "Si", "Si", "Si", "Si", "Si", "Si", "Si", "Si", "Si", "Si", "H", "H", "H", "H", "H", "H", "H", "H", "H", "H", "H", "H", "H", "H", "H", "H", "F", "F", "F", "F", "F", "F", "F", "F"], "positions": [[5.436, 5.436, 2.927], [8.154, 8.154, 2.927], [5.436, 0.0, 2.927], [8.154, 2.718, 2.927], [0.0, 5.436, 2.927], [2.718, 8.154, 2.927], [0.0, 0.0, 2.927], [2.718, 2.718, 2.927], [9.513, 6.795, 4.286], [1.359, 9.513, 4.286], [9.513, 1.359, 4.286], [1.359, 4.077, 4.286], [4.077, 6.795, 4.286], [6.795, 9.513, 4.286], [4.077, 1.359, 4.286], [6.795, 4.077, 4.286], [8.173, 5.416, 5.643], [0.019, 8.134, 5.643], [8.134, 0.019, 5.643], [10.852, 2.737, 5.643], [2.699, 5.455, 5.643], [5.416, 8.173, 5.643], [2.737, 10.852, 5.643], [5.455, 2.699, 5.643], [1.359, 6.795, 7.069], [4.077, 9.513, 7.069], [1.359, 1.359, 6.93], [4.077, 4.077, 6.93], [6.795, 6.795, 6.931], [9.513, 9.513, 6.931], [6.795, 1.359, 7.069], [9.512, 4.077, 7.069], [0.0, 5.436, 8.46], [2.718, 8.154, 8.461], [0.0, 0.0, 8.257], [2.718, 2.718, 8.257], [5.436, 5.435, 8.257], [8.154, 8.153, 8.258], [5.436, 0.0, 8.46], [8.154, 2.718, 8.461], [4.133, 6.738, 9.727], [6.85, 9.457, 9.727], [4.02, 1.415, 9.727], [6.738, 4.133, 9.728], [9.457, 6.85, 9.729], [1.302, 9.568, 9.728], [9.569, 1.303, 9.728], [1.415, 4.02, 9.727], [3.222, 4.932, 10.926], [5.939, 7.65, 10.926], [2.215, 0.503, 10.927], [4.931, 3.221, 10.927], [7.649, 5.939, 10.927], [10.367, 8.658, 10.928], [8.656, 10.368, 10.926], [0.505, 2.214, 10.927], [4.63, 4.63, 2.004], [6.241, 6.241, 2.004], [7.348, 7.348, 2.004], [8.959, 8.959, 2.004], [4.632, 10.068, 2.0], [6.24, 0.804, 2.0], [7.35, 1.914, 2.0], [8.958, 3.522, 2.0], [0.804, 6.24, 2.0], [10.068, 4.632, 2.0], [3.522, 8.958, 2.0], [1.914, 7.35, 2.0], [0.806, 0.806, 2.004], [10.066, 10.066, 2.004], [1.912, 1.912, 2.004], [3.523, 3.523, 2.004], [2.828, 5.325, 12.437], [5.547, 8.043, 12.438], [2.609, 0.111, 12.438], [5.322, 2.826, 12.438], [8.041, 5.548, 12.439], [10.758, 8.268, 12.44], [8.263, 10.76, 12.438], [0.113, 2.608, 12.438]], "held_atoms": [0, 1, 2, 3, 4, 5, 6, 7, 8, 9, 10, 11, 12, 13, 14, 15, 56, 57, 58, 59, 60, 61, 62, 63, 64, 65, 66, 67, 68, 69, 70, 71], "kicked_atoms": [76], "direction_of_the_kick": [0, 0, 1], "moves_of_over_0.2_Å_by_the_end_of_the_trial_at_6.914_eV": {"Si 43": [0.11, 0.1, 0.25], "Si 44": [-0.1, -0.11, 0.25], "Si 49": [0.06, -0.06, 0.2], "Si 52": [0.05, -0.04, 0.48], "F 73": [-0.14, 0.14, 0.05], "F 76": [-0.37, 0.38, 3.03]}}, "run_times": ["r²SCAN relaxation in VASP (80 atoms): 290 s on 32 vCPUs (Intel Xeon).", "single point in VASP (r²SCAN), 7 runs (79 to 80 atoms): 180 to 526 s each on 32 vCPUs (AMD EPYC, Intel Xeon).", "single points of a free atom or molecule in VASP, in several spin states (r²SCAN) (1 atoms): 45 s on 16 vCPUs (AMD EPYC).", "a leg of a r²SCAN trajectory in VASP, 9 runs (80 atoms): 2,347 to 5,110 s each on 32 vCPUs (AMD EPYC, Intel Xeon).", "single points in VASP (r²SCAN, r²SCAN+rVV10, PBEsol, RPBE), 2 runs (79 to 80 atoms): 206 to 294 s each on 32 vCPUs (AMD EPYC).", "single points of a free atom or molecule in VASP, in several spin states (r²SCAN, r²SCAN+rVV10, PBEsol, RPBE) (1 atoms): 59 s on 16 vCPUs (AMD EPYC).", "r²SCAN single point in VASP, with Bader's charges by critic2 (80 atoms): 133 s on 32 vCPUs (AMD EPYC).", "single points in VASP (r²SCAN, HSE06), 2 runs (79 to 80 atoms): 913 to 1,050 s each on 32 vCPUs (AMD EPYC, Intel Xeon).", "single points of a free atom or molecule in VASP, in several spin states (r²SCAN, HSE06) (1 atoms): 47 s on 16 vCPUs (AMD EPYC)."]}